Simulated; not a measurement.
{"formula": "WMoS4", "space_group": "Cmm2", "property": "point defect", "of": {"defect": "S vacancy", "site": ["S", "4e", 0, 0.1233, 0.3318]}, "method": {"name": "HSE06 supercell at one k-point, with the atoms held where r²SCAN+rVV10 left them after a search in PBEsol, and corrected for its size", "program": "VASP 6.6.1, with our DFT code for the band gap and the permittivities, and pydefect 0.10.1 for the correction", "known_error": "Seven anion vacancies' levels were 0.5 eV from measured ones on average."}, "notes": ["Charges from +2 to −4 were calculated, in a supercell of 48 atoms whose images lie 9.6 Å apart. There, at one mean-value k-point, away from Γ, VASP relaxed 15 defect structures with PBEsol, and then, with r²SCAN+rVV10, the best at each charge that the defect held. A relaxation stops, often at its first step in the second functional, once it is predicted to gain under 4 meV more in the first or 8 meV in the second, and that gain is counted. One that runs out of steps may have up to 50 meV left. The size correction (after Kumagai and Oba) uses a static permittivity of 5.3 to 14.0 by axis. Of two sites it is on the one that is lowest at a charge of +2, by 0.06 eV in PBEsol. Its other charges were started only there, and on another site its levels may differ."], "caution": "The crystal's structure or ground state is in some doubt; see the notes after the results.", "values": {"host_band_gap_eV": 1.53, "stable_charges": [0, -1], "transition_levels": [{"charges": "0/-1", "above_valence_band_eV": 0.85, "below_conduction_band_eV": 0.68}]}, "structure": {"cell": {"a": 3.179, "b": 12.644, "c": 5.488}, "sites": [["W", "2a", 0, 0, 0], ["Mo", "2b", 0, 0.5, 0.4978], ["S", "4e", 0, 0.1233, 0.3318], ["S", "4e", 0, 0.3769, 0.833]], "relaxed_in": "r²SCAN+rVV10", "starting_structure": "a calculated one from the Open Quantum Materials Database"}, "ground_state": {"method": "r²SCAN+rVV10", "program": "our DFT code", "energy_above_hull_meV_per_atom": 3, "magnetic_order": "none"}, "notes_on_the_results": {"notes": ["VASP then ran HSE06 on three of the defect's structures and on the perfect cell, with the atoms held. Those are the states that were stable in r²SCAN or might become so, and the hybrid hasn't tested any other charge. The valence-band top is the perfect cell's highest level, moved by r²SCAN's step from its k-point to the true top, and the gap of 1.5 eV is HSE06's by our DFT code. These values leave out spin–orbit coupling, which narrows the ground state's gap by 0.05 eV.", "As the Fermi level rises through the gap, the defect's charge goes from 0 to −1. (0/−1) lies 0.85 eV above the valence-band top and 0.68 eV below the conduction-band bottom. No positive state was found to be stable in the gap.", "Counting from the valence-band top, the study from r²SCAN+rVV10's energies, in the same gap, has (0/−1) at 0.90 eV.", "At a charge of 0, its nearest W (at first 2.40 Å away) moves by under 0.05 Å on average, and its 2 nearest Mo (at first 2.41 Å away) move by under 0.05 Å on average. At a charge of −1, with one unpaired electron and 70% of the atoms' spin on two Mo, its nearest W (at first 2.40 Å away) moves by under 0.05 Å on average, and its 2 nearest Mo (at first 2.41 Å away) move about 0.05 Å outwards.", "The remaining notes are on the crystal's structure and ground state.", "At its size, the gap in r²SCAN+rVV10 is typically 20 to 40% too narrow, by our tests, and can be under half the real one."]}, "run_times": {"this_property": ["Our DFT code, r²SCAN single point, 2 runs (6 atoms): 5 s (120 k-points) and 9 s (360 k-points) on 4 vCPUs (AMD EPYC).", "Our DFT code, r²SCAN single point with band energies, 4 runs (6 atoms): from 6 s (120 k-points, bands at 35 k-points) to 8 s (162 k-points, bands at 4 k-points) on 4 vCPUs (AMD EPYC), summing to 30 s.", "Our DFT code, HSE06 single point with band energies (6 atoms, 162 k-points, bands at 3 k-points): 60 s on 16 vCPUs (AMD EPYC).", "Our DFT code, r²SCAN DFPT Γ-point phonons, permittivity and Born charges with their ground state (6 atoms, 160 k-points, further k-points of its own for the field's response): 25 s on 16 vCPUs (AMD EPYC).", "pydefect, finite-size charge corrections, 19 runs: 2 to 3 s each on 4 vCPUs, summing to 53 s.", "Its runs, timed or not, include those on the perfect crystal, and the semilocal search for the defect's structures."]}}